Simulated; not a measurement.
{"formula": "RuP4", "space_group": "P-1", "property": "electric field gradients and quadrupole couplings", "method": {"name": "r²SCAN", "program": "dft", "known_error": "In our tests on 74 crystals, 83 quadrupole couplings of various elements lay typically 10% from the measured ones, and within 25% four times in five, though small ones can be far off."}, "notes": ["The gradients are for atoms at rest. Vzz is the tensor's principal value of largest size. A coupling is the size of eQVzz/h, for the isotope's tabulated quadrupole moment Q (Stone, IAEA, INDC(NDS)-0833, 2021). A site's number counts its element's sites in the structure's order.", "The remaining notes are on the crystal's structure and ground state.", "The gap in r²SCAN is typically 20 to 30% too narrow, by our tests."], "values": {"sites": {"Ru1": {"Vzz_1e21_V_per_m2": 6.77, "asymmetry": 0.57, "Vzz_axis": "towards a neighbouring P", "isotope": "101Ru", "quadrupole_coupling_size_MHz": 75.3, "highest_NQR_line_MHz": 21.4}, "Ru2": {"Vzz_1e21_V_per_m2": -5.21, "asymmetry": 0.54, "Vzz_axis": "at 13° to its shortest bond (to P)", "isotope": "101Ru", "quadrupole_coupling_size_MHz": 58.0, "highest_NQR_line_MHz": 16.6}, "P1": {"Vzz_1e21_V_per_m2": -9.15, "asymmetry": 0.61}, "P2": {"Vzz_1e21_V_per_m2": -7.66, "asymmetry": 0.77}, "P3": {"Vzz_1e21_V_per_m2": -7.23, "asymmetry": 0.5}, "P4": {"Vzz_1e21_V_per_m2": -6.74, "asymmetry": 0.4}, "P5": {"Vzz_1e21_V_per_m2": -5.64, "asymmetry": 0.44}, "P6": {"Vzz_1e21_V_per_m2": -6.25, "asymmetry": 0.45}}}, "structure": {"cell": {"a": 4.732, "b": 7.17, "c": 7.548, "alpha": 111.1, "beta": 90.37, "gamma": 100.52}, "sites": [["Ru", "1a", 0, 0, 0], ["Ru", "2i", 0.0587, 0.6265, 0.3291], ["P", "2i", 0.1787, 0.1616, 0.7849], ["P", "2i", 0.2059, 0.7042, 0.876], ["P", "2i", 0.273, 0.4272, 0.4508], ["P", "2i", 0.3409, 0.914, 0.5625], ["P", "2i", 0.3912, 0.1691, 0.2316], ["P", "2i", 0.4016, 0.6318, 0.0993]], "relaxed_in": "r²SCAN", "starting_structure": "a measured one from the Crystallography Open Database"}, "ground_state": {"method": "r²SCAN", "program": "dft", "energy_above_hull_meV_per_atom": 0, "magnetic_order": "none"}, "notes_on_the_results": {"notes": ["By Löwdin's projections, Ru1's d orbitals hold 7.50 electrons, and dxy + dx²−y² − (dxz + dyz)/2 − dz² is +0.08, with z along the axis of Vzz; Ru2's d orbitals hold 7.51 electrons, and dxy + dx²−y² − (dxz + dyz)/2 − dz² is −0.05, with z along the axis of Vzz. These counts move charge from anions to cations, so they compare only between sites with like neighbours, and to about 0.03 electron. A positive imbalance makes Vzz more positive, but uneven p orbitals, which aren't counted, often outweigh it."]}, "run_times": {"this_property": ["r²SCAN single point with electric field gradients (15 atoms, 180 k-points): 6 s on 16 vCPUs (Intel Xeon).", "r²SCAN single point (15 atoms, 180 k-points): 15 s on 16 vCPUs (AMD EPYC).", "Together these used 5.6 vCPU-minutes."]}}